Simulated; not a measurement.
{"formula": "Ac4Ir2Se", "space_group": "R-3m", "property": "Bader charges", "method": {"name": "r²SCAN+rVV10, with Bader's analysis of the density", "program": "our DFT code", "known_error": "In our tests on over 100 crystals, our DFT code's and VASP's mean charges of an element differed by 0.01 e in the median, and by about 0.3 e at most, in perchlorates, where our DFT code's match a calculation with all the electrons."}, "notes": ["Sites are numbered by element in the order of the structure's list, and are given only where an element's atoms differ by 0.05 e or more.", "A Bader charge is not an oxidation state: in a salt it's usually smaller, and in an alloy it also counts how the atoms share the space.", "Our own script averages the atoms' charges, and gives any maximum of the density on a bond between two like atoms of a non-metal or metalloid to those atoms.", "Electrons between the atoms, as in an electride, count as an atom's unless the density has a maximum there.", "The values leave out spin–orbit coupling."], "caution": "The crystal's structure or ground state is in some doubt; see the notes after the results.", "values": {"mean_charges_e": {"Ac": 1.41, "Ir": -2.11, "Se": -1.41}, "charges_of_unlike_sites_e": {"Ac1": 1.09, "Ac2": 1.73}, "mean_basin_volumes_Å3": {"Ac": 31.8, "Ir": 35.2, "Se": 36.4}}, "structure": {"cell": {"a": 4.355, "c": 42.705}, "sites": [["Ac", "6c", 0, 0, 0.1242], ["Ac", "6c", 0, 0, 0.2845], ["Ir", "6c", 0, 0, 0.4225], ["Se", "3a", 0, 0, 0]], "relaxed_in": "r²SCAN+rVV10", "starting_structure": "a calculated one from the Alexandria database"}, "ground_state": {"method": "r²SCAN+rVV10", "program": "our DFT code", "energy_above_hull_meV_per_atom": 0, "magnetic_order": "none"}, "notes_on_the_results": {"notes": ["The remaining notes are on the crystal's structure and ground state.", "The ground state's bands, in r²SCAN+rVV10, touch or overlap only slightly, and that functional can close a real gap."]}, "run_times": {"this_property": ["Our DFT code, r²SCAN+rVV10 single point with Bader charges (7 atoms, 432 k-points): 83 s on 4 vCPUs (Intel Xeon)."]}}